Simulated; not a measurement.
{"formula": "Sr2GaSbO6", "space_group": "I4/m", "property": "large polarons", "method": {"name": "r²SCAN, by Fröhlich's model and Feynman's solution of it, from the band masses, the Born charges and the vibrations at Γ", "program": "dft", "known_error": "In our tests on six simple semiconductors and halides, the electrons' coupling lay within 20% of the value that follows from measurements in five (listed by Devreese, arXiv:cond-mat/0004497) and was half of it in CuCl (whose measured phonon we took from memory), and holes, edges of d or f bands and compounds of Pb, Bi or Po weren't tested."}, "notes": ["Spin–orbit coupling is left out. Where the edge is made of the p, d or f levels of Sb, it can change a mass severalfold, and the other values change with the mass.", "Masses are in electron masses, at the polar phonons' energy from each band edge, and α is the Fröhlich coupling. The model leaves out short-range forces, which can trap a carrier whatever its α.", "Here k is in the reciprocal vectors of the cell that is given.", "The remaining notes are on the crystal's structure and ground state.", "The gap in r²SCAN is typically 20 to 30% too narrow, by our tests."], "caution": "Some of these results are doubtful; see the notes after them.", "structure": {"cell": {"a": 5.535, "c": 7.961}, "sites": [["Sr", "4d", 0, 0.5, 0.25], ["Ga", "2a", 0, 0, 0], ["Sb", "2b", 0, 0, 0.5], ["O", "4e", 0, 0, 0.2513], ["O", "8h", 0.2151, 0.2847, 0]], "relaxed_in": "r²SCAN", "starting_structure": "a calculated one from the Materials Project"}, "values": {"electron_frohlich_coupling": 1.57, "electron_polaron_binding_meV": 103, "electron_polaron_mass_m_e": 0.4, "hole_frohlich_coupling": null, "hole_polaron_binding_meV": null, "hole_polaron_mass_m_e": null, "mean_longitudinal_polar_phonon_meV": 64}, "ground_state": {"method": "r²SCAN", "program": "dft", "energy_above_hull_meV_per_atom": 0, "magnetic_order": "none"}, "notes_on_the_results": {"notes": ["ε∞ is 3.99 and ε₀ is 17.5, and 1/ε∞ − 1/ε₀, as a mean over directions, is 0.194. The longitudinal polar modes that screen most lie between 37 and 93 meV.", "Electrons, at Γ: the conductivity mass is 0.30, and α uses ⟨√m⟩² = 0.30. Summed over the polar modes, α is 1.57, and with a mean phonon of 64 meV the length √(ħ/2mω) is 14.1 Å. The polaron is bound by 103 meV, and its mass is 0.40.", "Holes, at Γ: the conductivity mass is 1.8, and α uses ⟨√m⟩² = 1.8, over 2 bands. Summed over the polar modes, α is 3.91, and with a mean phonon of 64 meV the length √(ħ/2mω) is 5.7 Å. The polaron is bound by 265 meV, and its mass is 8.0. With the band's anisotropy, the coupling is taken to add to the polaron's mass as α = 5.22 would in a round band. The bands' mixing, which is left out, would make the polaron heavier. By direction and band, the masses run from about 0.79 to 12 or more, so one mass stands for them only roughly. So heavy a carrier, with so short a length, may really be a small polaron, which this model doesn't describe. None of these numbers for the holes counts as a value, since in r²SCAN another valley at the zone-boundary point k = (0, 0, 1), or a flat stretch of the band, lies within 0.05 eV of their edge, and the model leaves that out.", "The lowest vibration at Γ, at 23 cm⁻¹, is too near zero to tell whether the crystal would distort."]}, "run_times": {"this_property": ["r²SCAN DFPT Γ-point phonons, permittivity and Born charges with their ground state (10 atoms, 5×5×5 k-mesh, 5×5×5 k-mesh for the density and further k-points of its own for the field's response): 45 s on 4 vCPUs (AMD EPYC 9R45).", "r²SCAN single point with band energies, 4 runs (10 atoms, 4×4×4 k-mesh): from 7 s (bands at 5 k-points) to 12 s (bands at 49 k-points) on 4 vCPUs (AMD EPYC), summing to 39 s.", "Together these used 5.6 vCPU-minutes."]}}